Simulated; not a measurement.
{"formula": "La6Si2BiTe3", "space_group": "C2/m", "property": "electric field gradients and quadrupole couplings", "method": {"name": "r²SCAN+rVV10", "program": "dft", "known_error": "In our tests on 74 crystals, 83 quadrupole couplings of various elements lay typically 10% from the measured ones, and within 25% four times in five, though small ones can be far off."}, "notes": ["The gradients are for atoms at rest. Vzz is the tensor's principal value of largest size. A coupling is the size of eQVzz/h, for the isotope's tabulated quadrupole moment Q (Stone, IAEA, INDC(NDS)-0833, 2021, and for Bi arXiv:2503.19488). A site's number counts its element's sites in the structure's order. The gradients are calculated with harder PAW data than usual, which can change the gradients at elements other than Bi by about a tenth.", "Spin–orbit coupling is left out, which can move the gradients at and beside Bi and Te. In our tests it moved some heavy elements' by next to nothing, and Bi's in Bi₂Se₃ by over half."], "caution": "Some of these results are doubtful; see the notes after them.", "structure": {"cell": {"a": 19.871, "b": 4.52, "c": 9.172, "beta": 103.74}, "sites": [["La", "4i", 0.1686, 0, 0.1064], ["La", "4i", 0.173, 0, 0.5694], ["La", "4i", 0.4901, 0, 0.7459], ["Si", "4i", 0.3326, 0, 0.6656], ["Bi", "2a", 0, 0, 0], ["Te", "2c", 0, 0, 0.5], ["Te", "4i", 0.3369, 0, 0.1663]], "relaxed_in": "r²SCAN+rVV10", "starting_structure": "a calculated one from the Alexandria database"}, "values": {"sites": {"La1": {"Vzz_1e21_V_per_m2": 1.46, "asymmetry": 0.37, "isotope": "139La", "quadrupole_coupling_size_MHz": 7.3, "highest_NQR_line_MHz": 1.54}, "La2": {"Vzz_1e21_V_per_m2": 1.06, "asymmetry": 0.4, "isotope": "139La", "quadrupole_coupling_size_MHz": 5.3, "highest_NQR_line_MHz": 1.12}, "La3": {"Vzz_1e21_V_per_m2": -1.87, "asymmetry": 0.04, "isotope": "139La", "quadrupole_coupling_size_MHz": 9.32, "highest_NQR_line_MHz": 2.0}, "Si": {"Vzz_1e21_V_per_m2": 0.4, "asymmetry": 0.4}, "Bi": {"Vzz_1e21_V_per_m2": 5.71, "asymmetry": 0.23, "Vzz_axis": "at 58° to its shortest bond (to La)", "isotope": "209Bi", "quadrupole_coupling_size_MHz": 58.2, "highest_NQR_line_MHz": 9.67}, "Te1": {"Vzz_1e21_V_per_m2": -1.63, "asymmetry": 0.86}, "Te2": {"Vzz_1e21_V_per_m2": -1.71, "asymmetry": 0.16}}}, "ground_state": {"method": "r²SCAN+rVV10", "program": "dft", "energy_above_hull_meV_per_atom": 14, "magnetic_order": "none"}, "notes_on_the_results": {"notes": ["By Löwdin's projections, Bi's p orbital along the axis of Vzz holds 1.29 electrons, and the two across it 1.27 each on average. These counts move charge from anions to cations, so they compare only between sites with like neighbours, and to about 0.03 electron. In our tests an imbalance of under 0.2 electron followed the gradient poorly.", "At La1, La2, La3, Si, Te1 and Te2, a coarser mesh of k-points may change the gradient by up to a quarter, or by 0.04 × 10²¹ V/m² where it is small.", "Where the asymmetry is near 1, Vzz's sign and axis say little."]}, "run_times": {"this_property": ["r²SCAN+rVV10 single point with electric field gradients, 2 runs (12 atoms, 800 eV cutoff): 59 s (240 k-points) and 1.8 min (525 k-points) on 16 vCPUs (AMD EPYC).", "r²SCAN+rVV10 single point (12 atoms, 240 k-points): 29 s on 16 vCPUs (AMD EPYC).", "Together these used 52 vCPU-minutes."]}}